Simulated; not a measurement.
{"fragment": "Si2Cl6", "formula": "Si2Cl6", "covered_by": "(Cp)*, 6 in the cell, or 3.3 a nm²", "abbreviations": {"Cp": "cyclopentadienyl, C5H5"}, "face": "C54-TiSi₂(111)", "about": "Part of a network of reactions for the thermal atomic layer deposition of TiSi2 on itself. The slab was cut from the crystal at rev-vdW-DF2's lattice (a = 4.805, b = 8.267, c = 8.541 Å), and is 6.9 Å thick, with its lowest 42% of atoms held and Si outermost. In rev-vdW-DF2 it had the lowest surface energy of 26 endings of 9 low-index faces that aren't polar, each in its smallest cell, at chemical potentials midway between those of the film's equilibria with its two neighbouring solids. In rev-vdW-DF2's tests of this slab with Cl, CO and an adatom, a finer k-mesh than the energies' moved an energy of adsorption by up to 0.01 eV (1.1%), a wider cell (where the site was the same) by 0.006 eV (0.5%), and more held layers by 0.04 eV (3.5%), where the percentages are of those energies' mean size. The film is taken to be this form of the crystal, though it may grow in another, or be amorphous.", "method": "Plane-wave PAW DFT in our DFT code. rev-vdW-DF2 made the structures and vibrations, from starts that learned potentials proposed, and r²SCAN+rVV10, optB88-vdW and RPBE are single points on those structures. optB88-vdW is close kin to rev-vdW-DF2, so their agreement shows little. RPBE has no dispersion, so it binds large fragments too weakly, to the slab and to each other. A star marks what is adsorbed. Energies are electronic, with no zero-point energy unless they say so. PET-MAD ran with D3 dispersion. The slab is Ti32Si64, with its lowest 40 atoms held, in a cell of 1.82 nm² by 27.5 Å, with a dipole correction. Its k-mesh is 2×2 shifted for structures and 2×2 shifted for energies, which are extrapolated from a Gaussian smearing of 0.2 eV. Each energy had a search for lower electronic states. rev-vdW-DF2's also tested for a magnet, and the other methods have spin only where it found one. In a bond or a structure the slab's atoms are marked (s) and the layer's (l), and z is from the slab's highest atom under the layer alone. Atoms count as bonded within 1.22 times the sum of their covalent radii plus 0.1 Å, and hollows of different stacking aren't told apart. Wavenumbers are with the slab held still, so by the reduced mass the stretch of a bond to one of its atoms is too low, by up to about half where that atom is much the lighter. The layer is held still too, so the stretch of a heavy atom's bond to one of its light atoms can be several times too low. The layer's copies are spectators, and whatever the equation names is added to them. Every structure has that same count, which stay whole on the slab but are arranged anew, and its energy is taken against the layer alone, as its own search arranged it, which needn't be the lowest way. What is added can squeeze the spectators into the rest of a small cell, which can cost more than on a wide face at this coverage. Only a metal atom that is added, bare or in a complex, may bond to spectators, and not if one of its ligands is their like. Any other bond to one counts as another species, and so as another step. Whether such a layer would form, or last at a process's temperature, isn't tested here.", "the_layer_alone_in_rev-vdW-DF2": {"copies_by_their_bonds": {"C to 1 Si": 5, "C to 1 Si and 1 Ti; H to 1 Ti": 1}}, "known_errors": ["Against 9 binding energies of H, O and small molecules on Ru, Rh and Ir, derived from measurements, the mean absolute error was 0.33 eV (29% of the mean size) in rev-vdW-DF2, 0.49 (43%) in r²SCAN+rVV10, 0.33 (29%) in optB88-vdW and 0.29 (25%) in RPBE. In rev-vdW-DF2, all of them were too strong. RPBE's error is mostly that of NH₃ and two alkanes, which it binds too weakly or not at all. In rev-vdW-DF2, 7 differences between them of over 0.2 eV (0.61 on average) were 25% off, and 100% had the right sign. So rev-vdW-DF2 missed our pass mark (0.2 eV and 25%, with differences under 50% off and 85% right in sign). Trends between faces are barely tested. No measured case had a halogen, a precursor or a large ligand, or was on Mo or a compound.", "That check is of clean faces. Among spectators only two values were checked, water's binding among O on Ru and CO's barrier to burning among O on Rh (with 0.44 of a layer, against the measured 0.5), and the mean absolute error was 0.18 eV (20% of the mean size) in rev-vdW-DF2, 0.33 (37%) in r²SCAN+rVV10, 0.18 (21%) in optB88-vdW and 0.27 (30%) in RPBE. These are too few for a pass.", "A lower arrangement may exist. A fragment that is no step's reactant has seldom had such a start.", "Of 161 random states and tops on covered faces, a search twice as long from another seed found one lower by over 0.1 eV for 29 (18%), by 1.12 eV at most, and only a higher one for 25. It found one for 1 of the 2 that had none.", "In 14 random cases with no spin in the narrower cells, VASP's r²SCAN+rVV10 gave the saddles' heights over their two ends within 0.008 eV of this program's on average (1.0% of their mean size), and 0.04 eV at worst."], "search": "The learned potential PET-MAD relaxed 56 starts, and then 32 changes to the lowest. The starts brought the free molecule down onto the layer or into a hole in it, or took its poses from the clean face, so a lower form may lie behind a barrier. Some were set aside, as one of the slab's atoms left its site (5 starts); a spectator rose out of contact with the slab (5 starts). Another learned potential relaxed the lowest again. DFT relaxed 4 of the proposed structures.", "reaction": "Si2Cl6(g) → Si2Cl6*", "its_energy_eV": {"covered": {"rev-vdW-DF2": -0.56, "r²SCAN+rVV10": -0.58, "optB88-vdW": -0.81, "RPBE": 0.43, "range": "1.24 eV, 208% of their mean size (0.25 eV without RPBE)", "signs": "differ, but only by RPBE's"}, "clean": {"rev-vdW-DF2": -0.49, "r²SCAN+rVV10": -0.5, "optB88-vdW": -0.65, "RPBE": 0.38}}, "rise_from_the_clean_face_eV": {"rev-vdW-DF2": -0.07, "r²SCAN+rVV10": -0.08, "optB88-vdW": -0.16, "RPBE": 0.05, "range": "0.21 eV, of values near zero (0.09 eV without RPBE)", "signs": "differ, but only by RPBE's"}, "in_rev-vdW-DF2": {"bonded": "it lies clear of the slab", "bonded_on_the_clean_face": "no bond to the slab", "bonds_to_the_slab_Å": "none, and the nearest contact is 3.38 Å", "own_bonds_Å": {"Cl1–Si2": 2.04, "Si2–Cl3": 2.05, "Si2–Cl4": 2.05, "Si2–Si5": 2.34, "Si5–Cl6": 2.05, "Si5–Cl7": 2.04, "Si5–Cl8": 2.06}, "bader_charge_e": -0.02, "bader_charges_e": {"Cl1": -0.71, "Si2": 2.16, "Cl3": -0.72, "Cl4": -0.72, "Si5": 2.13, "Cl6": -0.72, "Cl7": -0.71, "Cl8": -0.73}, "work_function_eV": {"the_layer_alone": 4.22, "with_it": 4.17}, "wavenumbers_cm-1": "13 18 23 27 33 34 58 60 66 117 119 123 165 169 197 199 228 329 431 552 565 575 578 593", "to_the_nearest_spectators_Å": ["Cl8–H(l) 2.76", "Cl8–H(l) 2.83", "Cl8–H(l) 2.91"], "structure_Å": "Cl1 0.00 0.00 5.22; Si2 -1.86 0.44 5.94; Cl3 -3.19 -0.99 5.30; Cl4 -1.83 0.47 7.99; Si5 -2.56 2.52 5.13; Cl6 -1.27 3.99 5.74; Cl7 -4.45 2.93 5.79; Cl8 -2.56 2.47 3.07; H(l) -4.81 0.92 2.62; H(l) 0.14 1.70 2.77; H(l) -5.18 3.61 2.52"}, "notes": ["Some of the clean face's values are from a cell of another width."], "run_times": ["a search for a fragment's layers with the learned potential PET-MAD (216 atoms): 9,488 s on 16 vCPUs (AMD EPYC).", "anneals by molecular dynamics, and relaxations with a learned potential, and not DFT (156 atoms): 101 s on one shared H100.", "relaxations with a learned potential, and not DFT, 2 runs (156 to 164 atoms): 2 to 4 s each on one shared H100.", "rev-vdW-DF2 relaxation of a slab in our DFT code, 8 runs (156 to 164 atoms): 371 to 699 s each on 16 vCPUs (AMD EPYC, Intel Xeon).", "rev-vdW-DF2 single point on a slab in our DFT code, with a search for lower electronic states, 4 runs (156 to 164 atoms): 84 to 486 s each on 16 vCPUs (AMD EPYC, Intel Xeon).", "a search for a fragment's poses with the learned potential PET-MAD (104 atoms): 553 s on 16 vCPUs (Intel Xeon).", "a search for a fragment's poses among spectators with the learned potential PET-MAD (164 atoms): 973 s on 16 vCPUs (Intel Xeon).", "r²SCAN+rVV10 single point on a slab in our DFT code, with a search for lower electronic states, 2 runs (156 to 164 atoms): 145 to 537 s each on 16 vCPUs (AMD EPYC, Intel Xeon).", "optB88-vdW single point on a slab in our DFT code, with a search for lower electronic states, 2 runs (156 to 164 atoms): 44 to 76 s each on 16 vCPUs (AMD EPYC, Intel Xeon).", "RPBE single point on a slab in our DFT code, with a search for lower electronic states, 2 runs (156 to 164 atoms): 92 to 158 s each on 16 vCPUs (Intel Xeon).", "rev-vdW-DF2 force constants of an adsorbate by finite differences in our DFT code, 2 runs (164 atoms): 710 to 973 s each on 16 vCPUs (AMD EPYC, Intel Xeon)."]}